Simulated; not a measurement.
{"material": "P-3m1 SiTe₂(0001) on P6₃/mmc Dy(0001)", "family": "joints between two conductors", "design": {"substrate": "Dy", "film": "SiTe2", "fit": 1}, "method": "One abrupt interface between two stoichiometric slabs in vacuum, at 0 K, with the film strained to the substrate. Indices are on the axes of each space group's standard setting. Each crystal was relaxed beforehand in r²SCAN+rVV10 in VASP. The learned potential PET-MAD ranked its faces and endings, and with D3 chose the arrangement, and but for magnetic metals and some other magnets set the film's thinning and inner displacements and each slab's far face, which DFT holds as they are. r²SCAN+rVV10 in our DFT code (PAW, 480 eV, dipole correction) relaxed up to 6 Å on each side of the interface, and the same atoms of each slab alone, for up to three pairs of endings. The values are those of the pair with the highest work of separation less the cost of its two cuts, which is the potential's less what the bare slabs gain in DFT.", "check_against_measurements": {"summary": "The works were compared with published values for 30 pairs. The 6 pairs of solid elements, whose values rest on estimated surface energies, were 0.27 J/m² off (root mean square), but the 24 of a metal on a carbide, nitride or boride, mostly measured as liquid drops and then raised by 28% (the median by which the solid metals' calculated surface energies exceed their liquids' measured surface tensions), were 1.3 J/m² too high on average, and their differences hardly beat predicting none (1.15 against 1.26 J/m²). The work functions of 41 faces, nearly all of elements, were 0.31 eV off, and 0.11 eV too low on average. Works between other compounds, and the distance, are unchecked. About a fifth of the library was added after this comparison: most of its magnets, ordered alloys and semimetals, every crystal of over 24 atoms, and those with Pr, Nd or a noble gas.", "properties": {"work of separation": {"bar": "missed, with an error in a change of 1.18 J/m², against a bar of 0.45 and 1.44 for predicting no change", "least_change_taken_as_resolved": "1.45 J/m²"}, "contact potential": {"bar": "missed, with an error in a change of 0.41 eV, against a bar of 0.30 and 0.82 for predicting no change", "least_change_taken_as_resolved": "0.45 eV"}}}, "known_limit": "Where our DFT code holds a lanthanide's 4f shell in the core, it uses pslibrary's PAW files with an added f projector. That projector was set by agreement with VASP, so a repeat in VASP isn't wholly independent.", "warnings": ["The 4f electrons of Dy are held in the core, as for a trivalent atom, by pslibrary's PAW files with an added f projector that was set by agreement with VASP.", "Nothing tests how far the two crystals would react in time, or whether this interface could be grown. Other faces, endings or oxygen contents can give very different values."], "substrate": {"formula": "Dy", "space_group": "P6_3/mmc", "lattice_lengths_A": [3.62, 3.62, 5.563], "face": "(0001)", "cells_in_the_ending": 1, "outer_planes_before_relaxing": "Dy, Dy at 2.8 Å", "bare_work_function_eV": 3.35}, "film": {"formula": "SiTe2", "space_group": "P-3m1", "lattice_lengths_A": [3.786, 3.786, 6.783], "face": "(0001)", "cells_in_the_ending": 1, "outer_planes_before_relaxing": "Te, Si at 1.6 Å", "on_the_relaxed_bare_face": "each element's outermost atom lies at a depth of 0.0 Å for Te and 1.6 Å for Si", "note": "The lattice lengths are the unstrained crystal's, and the bare levels the strained film's.", "bare_work_function_eV": 4.98}, "fit": "12 cells of SiTe₂(0001) on 13 of Dy(0001), with [1-100] along [7-5-20], in 147.5 Å² and 137 atoms; the film is strained by −0.5% and −0.5% in the plane and +0.8% along its normal", "values": {"work_of_separation_J_per_m2": 2.57, "shortest_distance_across_A": 2.85, "contact_potential_eV": 1.63}, "standard_errors": {}, "definitions": {"work_of_separation_J_per_m2": "The energy to part the interface into two relaxed slabs, with the film still strained.", "shortest_distance_across_A": "The shortest distance between an atom of the substrate and one of the film.", "contact_potential_eV": "The film's work function less the substrate's, on the bare faces that join."}, "search": ["the learned potential PET-MAD, with D3's dispersion, relaxed 32 placings, and has a work of separation of 2.54 J/m² for this one", "Dy ends, before relaxing and in one cell of its face, in Dy, Dy at 2.8 Å", "SiTe₂ ends, before relaxing and in one cell of its face, in Te, Si at 1.6 Å", "the potential has no spin, and was given Y in place of Dy"], "other_endings": [], "bonding": "shortest distance across 2.85 Å (Te–Dy, the film's atom first); contacts within 1.17 times their covalent radii and 0.7 Å of both atoms' shortest: Te–Dy 20.3 per nm² at 2.85–3.39 Å", "structure": {"cell_A": [[-3.62, 12.54, 0.0], [-9.05, -9.405, 0.0], [0.0, 0.0, 38.4]], "symbols": "Dy Dy Dy Dy Dy Dy Dy Dy Dy Dy Dy Dy Dy Dy Dy Dy Dy Dy Dy Dy Dy Dy Dy Dy Dy Dy Dy Dy Dy Dy Dy Dy Dy Dy Dy Dy Dy Dy Dy Dy Dy Dy Dy Dy Dy Dy Dy Dy Dy Dy Dy Dy Dy Dy Dy Dy Dy Dy Dy Dy Dy Dy Dy Dy Dy Te Si Te Te Si Te Te Si Te Te Si Te Te Si Te Te Si Te Te Si Te Te Si Te Te Si Te Te Si Te Te Si Te Te Si Te Te Si Te Te Si Te Te Si Te Te Si Te Te Si Te Te Si Te Te Si Te Te Si Te Te Si Te Te Si Te Te Si Te Te Si Te", "substrate_atoms": 65, "positions_from_the_learned_potential_A": [[-5.43, -5.24, 7.33], [-7.24, -4.18, 10.07], [-5.43, -5.22, 12.93], [-7.31, -4.14, 15.84], [-5.32, -4.9, 18.64], [-7.24, -2.1, 7.33], [-9.05, -1.05, 10.07], [-7.24, -2.09, 12.93], [-9.04, -1.05, 15.87], [-7.15, -2.05, 18.79], [-9.05, 1.03, 7.33], [-10.86, 2.09, 10.07], [-9.05, 1.04, 12.93], [-10.79, 2.14, 15.84], [-9.09, 0.97, 18.78], [-3.62, -2.1, 7.33], [-5.43, -1.05, 10.07], [-3.62, -2.09, 12.93], [-5.41, -1.05, 15.87], [-3.32, -2.01, 18.65], [-5.43, 1.03, 7.33], [-7.24, 2.09, 10.07], [-5.43, 1.04, 12.93], [-7.25, 2.1, 15.86], [-5.54, 1.1, 18.79], [-7.24, 4.17, 7.33], [-9.05, 5.22, 10.07], [-7.24, 4.18, 12.93], [-9.09, 5.32, 15.78], [-7.49, 4.4, 18.61], [-1.81, 1.03, 7.33], [-3.62, 2.09, 10.07], [-1.81, 1.04, 12.93], [-3.62, 2.0, 15.83], [-1.74, 0.98, 18.79], [-3.62, 4.17, 7.33], [-5.43, 5.22, 10.07], [-3.62, 4.18, 12.93], [-5.47, 5.15, 15.68], [-3.93, 4.05, 18.63], [-5.43, 7.3, 7.33], [-7.24, 8.36, 10.07], [-5.43, 7.31, 12.93], [-7.26, 8.43, 15.69], [-5.38, 7.3, 18.15], [-10.86, 4.17, 7.33], [-9.05, -7.32, 10.07], [-10.86, 4.18, 12.93], [-9.06, -7.31, 15.83], [-10.87, 4.31, 18.78], [-9.05, -5.24, 7.33], [-1.81, 5.22, 10.07], [-9.05, -5.22, 12.93], [-1.88, 5.16, 15.79], [-9.15, -5.29, 18.77], [-10.86, -2.1, 7.33], [-3.62, 8.36, 10.07], [-10.86, -2.09, 12.93], [-3.51, 8.37, 15.69], [-10.87, -2.4, 18.65], [-3.62, 10.44, 7.33], [-1.81, -1.05, 10.07], [-3.62, 10.45, 12.93], [-1.71, -1.07, 15.8], [-3.39, 10.25, 18.67], [-12.18, 3.16, 31.07], [-1.62, 0.55, 29.45], [-4.63, 11.0, 27.82], [-12.18, 3.17, 24.53], [-1.6, 0.56, 23.03], [-4.81, 11.12, 21.04], [-7.65, 7.86, 31.07], [-6.15, -4.15, 29.45], [-9.16, 6.3, 27.82], [-7.64, 7.82, 24.36], [-6.18, -4.16, 22.95], [-9.14, 6.04, 21.01], [-8.56, 4.21, 31.07], [-10.67, 4.73, 29.45], [-10.06, 2.64, 27.82], [-8.49, 4.21, 24.45], [-10.66, 4.72, 23.03], [-10.07, 2.6, 21.09], [-9.46, 0.55, 31.07], [-11.58, 1.07, 29.45], [-10.97, -1.01, 27.82], [-9.45, 0.58, 24.45], [-11.55, 1.13, 22.99], [-10.94, -0.81, 21.04], [-4.03, 8.91, 31.07], [-6.15, 9.43, 29.45], [-5.54, 7.34, 27.82], [-4.08, 8.93, 24.37], [-6.17, 9.44, 22.85], [-5.58, 7.37, 20.99], [-4.94, 5.25, 31.07], [-7.05, 5.77, 29.45], [-6.44, 3.69, 27.82], [-4.89, 5.3, 24.36], [-7.02, 5.75, 22.83], [-6.23, 3.54, 21.02], [-5.84, 1.59, 31.07], [-7.96, 2.12, 29.45], [-7.35, 0.03, 27.82], [-5.8, 1.59, 24.45], [-7.91, 2.12, 22.94], [-7.32, 0.02, 21.06], [-10.37, -3.11, 31.07], [-3.43, 6.82, 29.45], [-2.82, 4.73, 27.82], [-10.4, -3.05, 24.43], [-3.42, 6.87, 22.82], [-2.58, 4.88, 21.02], [-2.22, 2.64, 31.07], [-4.34, 3.16, 29.45], [-3.73, 1.08, 27.82], [-2.19, 2.67, 24.52], [-4.27, 3.14, 22.98], [-3.67, 1.13, 21.09], [-3.13, -1.02, 31.07], [-5.24, -0.5, 29.45], [-4.63, -2.58, 27.82], [-3.14, -1.05, 24.46], [-5.23, -0.51, 22.93], [-4.82, -2.65, 21.02], [-6.75, -2.06, 31.07], [-8.86, -1.54, 29.45], [-8.25, -3.63, 27.82], [-6.76, -2.08, 24.44], [-8.86, -1.51, 22.92], [-8.21, -3.63, 21.07], [-7.65, -5.72, 31.07], [-9.77, -5.2, 29.45], [-9.16, -7.28, 27.82], [-7.63, -5.73, 24.51], [-9.75, -5.19, 23.02], [-9.12, -7.29, 21.11]], "relaxed_positions_A": [[-5.43, -5.24, 7.33], [-7.24, -4.18, 10.07], [-5.43, -5.22, 12.93], [-7.28, -4.12, 15.76], [-5.28, -4.89, 18.55], [-7.24, -2.1, 7.33], [-9.05, -1.05, 10.07], [-7.24, -2.09, 12.93], [-9.03, -1.06, 15.76], [-7.03, -2.01, 18.71], [-9.05, 1.03, 7.33], [-10.86, 2.09, 10.07], [-9.05, 1.04, 12.93], [-10.79, 2.14, 15.75], [-9.17, 0.88, 18.72], [-3.62, -2.1, 7.33], [-5.43, -1.05, 10.07], [-3.62, -2.09, 12.93], [-5.41, -1.01, 15.75], [-3.35, -1.88, 18.48], [-5.43, 1.03, 7.33], [-7.24, 2.09, 10.07], [-5.43, 1.04, 12.93], [-7.29, 2.12, 15.75], [-5.65, 1.23, 18.71], [-7.24, 4.17, 7.33], [-9.05, 5.22, 10.07], [-7.24, 4.18, 12.93], [-9.13, 5.36, 15.67], [-7.54, 4.39, 18.42], [-1.81, 1.03, 7.33], [-3.62, 2.09, 10.07], [-1.81, 1.04, 12.93], [-3.65, 2.01, 15.73], [-1.79, 1.07, 18.62], [-3.62, 4.17, 7.33], [-5.43, 5.22, 10.07], [-3.62, 4.18, 12.93], [-5.47, 5.2, 15.66], [-3.9, 4.05, 18.47], [-5.43, 7.3, 7.33], [-7.24, 8.36, 10.07], [-5.43, 7.31, 12.93], [-7.2, 8.42, 15.69], [-5.28, 7.28, 18.32], [-10.86, 4.17, 7.33], [-9.05, -7.32, 10.07], [-10.86, 4.18, 12.93], [-9.06, -7.31, 15.76], [-10.89, 4.23, 18.64], [-9.05, -5.24, 7.33], [-1.81, 5.22, 10.07], [-9.05, -5.22, 12.93], [-1.87, 5.12, 15.68], [-9.0, -5.31, 18.61], [-10.86, -2.1, 7.33], [-3.62, 8.36, 10.07], [-10.86, -2.09, 12.93], [-3.53, 8.35, 15.67], [-10.74, -2.48, 18.5], [-3.62, 10.44, 7.33], [-1.81, -1.05, 10.07], [-3.62, 10.45, 12.93], [-1.69, -1.04, 15.68], [-3.44, 10.26, 18.52], [-12.18, 3.17, 31.14], [-1.63, 0.55, 29.51], [-4.64, 11.01, 27.88], [-12.19, 3.16, 24.47], [-1.63, 0.54, 22.96], [-4.93, 11.09, 20.83], [-7.66, 7.87, 31.14], [-6.15, -4.15, 29.51], [-9.16, 6.3, 27.88], [-7.67, 7.83, 24.36], [-6.19, -4.18, 22.87], [-9.1, 5.93, 20.82], [-8.56, 4.21, 31.14], [-10.68, 4.73, 29.51], [-10.07, 2.65, 27.88], [-8.52, 4.19, 24.44], [-10.65, 4.71, 22.96], [-10.11, 2.58, 20.96], [-9.47, 0.55, 31.14], [-11.58, 1.07, 29.51], [-10.97, -1.01, 27.88], [-9.45, 0.58, 24.36], [-11.56, 1.13, 22.9], [-11.1, -0.78, 20.79], [-4.04, 8.91, 31.14], [-6.15, 9.43, 29.51], [-5.54, 7.35, 27.88], [-4.08, 8.94, 24.35], [-6.19, 9.43, 22.84], [-5.64, 7.35, 21.16], [-4.94, 5.26, 31.14], [-7.06, 5.78, 29.51], [-6.45, 3.69, 27.88], [-4.9, 5.27, 24.33], [-7.04, 5.75, 22.85], [-6.19, 3.61, 20.82], [-5.85, 1.6, 31.14], [-7.96, 2.12, 29.51], [-7.35, 0.03, 27.88], [-5.8, 1.59, 24.35], [-7.92, 2.14, 22.85], [-7.35, 0.03, 20.93], [-10.37, -3.1, 31.14], [-3.44, 6.82, 29.51], [-2.83, 4.74, 27.88], [-10.4, -3.05, 24.39], [-3.46, 6.87, 22.81], [-2.59, 5.01, 20.82], [-2.23, 2.64, 31.14], [-4.34, 3.16, 29.51], [-3.73, 1.08, 27.88], [-2.19, 2.66, 24.45], [-4.27, 3.13, 22.88], [-3.69, 1.14, 20.89], [-3.13, -1.01, 31.14], [-5.25, -0.49, 29.51], [-4.64, -2.58, 27.88], [-3.16, -1.04, 24.43], [-5.23, -0.52, 22.85], [-4.79, -2.7, 20.84], [-6.75, -2.06, 31.14], [-8.87, -1.54, 29.51], [-8.26, -3.62, 27.88], [-6.78, -2.07, 24.34], [-8.89, -1.53, 22.84], [-8.22, -3.61, 20.87], [-7.66, -5.72, 31.14], [-9.77, -5.2, 29.51], [-9.16, -7.28, 27.88], [-7.66, -5.73, 24.44], [-9.77, -5.16, 22.94], [-9.14, -7.29, 20.92]], "largest_force_eV_per_A": 0.056}, "run_times": ["structure search with the learned potential PET-MAD and D3 (137 atoms): 171 s on 16 vCPUs (AMD EPYC).", "r²SCAN+rVV10 relaxation of a slab in our DFT code, 3 runs (65 to 137 atoms): 61 to 450 s each on 16 vCPUs (AMD EPYC).", "r²SCAN+rVV10 single point of a slab in our DFT code (137 atoms): 398 s on 60 vCPUs (Intel Xeon).", "r²SCAN+rVV10 single point of a slab in our DFT code, 2 runs (65 to 72 atoms): 117 to 302 s each on 16 vCPUs (AMD EPYC)."]}